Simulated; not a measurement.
{"formula": "C16H8MnN10O4", "space_group": "P2_1/c", "property": "relaxed structure and formation energy", "method": {"name": "r²SCAN+rVV10", "program": "dft", "known_error": "On molecular and organic crystals with hydrogen in our tests, none with a Hubbard U, it put 14 formation energies 0.1 eV per atom below their measured enthalpies, and made volumes 5% too small, on average. Its competing phases and elements may have used any of our builds. Put on one zero, their energies agreed within 0.13 meV per atom in nine of ten, but about one magnetic run in fifty ended in another state."}, "notes": ["The hull is built from a list of measured and predicted phases of these elements, in the same method. Most of those were relaxed by a learned potential and then loosely by DFT, which in a few left the potential's cell as it was.", "In our tests the cohesive energies of 22 transition metals missed by 0.4 eV per atom on average, and a compound carries its elements' errors in proportion.", "The formation energy leaves out zero-point energy, which matters with so much hydrogen.", "The cohesive energy is relative to free atoms, and not to free molecules.", "An organic compound can lie far above the hull and still keep, since its bonds change only over high barriers.", "The groups are judged by their atoms' distances, and leave out bonds to metals.", "A label such as C1 counts that element's sites, in the structure's order.", "The formation energy is relative to antiferromagnetic δ-Mn (lower in r²SCAN+rVV10 than its usual form), graphite, O₂ molecules, N₂ molecules and H₂ molecules.", "Our list of phases has no other structure of this formula, so none was compared.", "Without a U, the gap in r²SCAN+rVV10 of a compound with moments on an open d shell can be several times too narrow.", "r²SCAN+rVV10 can choose the wrong magnetic order, or give one to a crystal that really has none."], "caution": "Some of these results are doubtful; see the notes after them.", "structure": {"cell": {"a": 5.317, "b": 10.514, "c": 17.037, "beta": 93.1}, "sites": [["Mn", "2a", 0, 0, 0], ["C", "4e", 0.0705, 0.1163, 0.7184], ["C", "4e", 0.1654, 0.2467, 0.1118], ["C", "4e", 0.2178, 0.1413, 0.6541], ["C", "4e", 0.2766, 0.1088, 0.363], ["C", "4e", 0.4196, 0.0642, 0.6321], ["C", "4e", 0.4149, 0.6023, 0.2341], ["C", "4e", 0.4468, 0.6111, 0.9322], ["C", "4e", 0.4894, 0.0487, 0.3337], ["O", "4e", 0.23, 0.6294, 0.5791], ["O", "4e", 0.3107, 0.0096, 0.926], ["N", "4e", 0.0556, 0.5991, 0.7294], ["N", "4e", 0.0988, 0.156, 0.3866], ["N", "4e", 0.1292, 0.1545, 0.0758], ["N", "4e", 0.3395, 0.6521, 0.9836], ["N", "4e", 0.3463, 0.6472, 0.2913], ["H", "4e", 0.166, 0.6251, 0.6322], ["H", "4e", 0.2128, 0.7178, 0.5625], ["H", "4e", 0.3221, 0.5506, 0.3829], ["H", "4e", 0.465, 0.0606, 0.9276]], "relaxed_in": "r²SCAN+rVV10", "before_relaxation": {"source": "a measured one from the Crystallography Open Database", "space_group": "P2_1/c", "cell": {"a": 5.406, "b": 10.548, "c": 17.551, "beta": 91.52}, "sites": [["Mn", "2a", 0, 0, 0], ["C", "4e", 0.0756, 0.1205, 0.7196], ["C", "4e", 0.1608, 0.2464, 0.1109], ["C", "4e", 0.2205, 0.1439, 0.6544], ["C", "4e", 0.2721, 0.1016, 0.3638], ["C", "4e", 0.4204, 0.068, 0.633], ["C", "4e", 0.4236, 0.594, 0.2348], ["C", "4e", 0.4502, 0.6134, 0.9329], ["C", "4e", 0.484, 0.0414, 0.3335], ["O", "4e", 0.2156, 0.628, 0.5774], ["O", "4e", 0.3158, 0.0099, 0.9289], ["N", "4e", 0.0444, 0.604, 0.7281], ["N", "4e", 0.0983, 0.1499, 0.3874], ["N", "4e", 0.1191, 0.1581, 0.0745], ["N", "4e", 0.3502, 0.6536, 0.9846], ["N", "4e", 0.3589, 0.6376, 0.2912], ["H", "4e", 0.165, 0.627, 0.6231], ["H", "4e", 0.202, 0.705, 0.5669], ["H", "4e", 0.317, 0.53, 0.3903], ["H", "4e", 0.442, 0.056, 0.9332]]}}, "values": {"formation_energy_eV_per_atom": -0.028, "energy_above_hull_meV_per_atom": 382, "cohesive_energy_eV_per_atom": 5.28, "band_gap_eV": 1.23, "gap_is_direct": true, "least_direct_gap_eV": 1.23, "density_g_per_cm3": 1.6, "volume_Å3_per_atom": 12.19, "magnetic_order": "ferromagnetic", "kind_of_order_is_decided_in_this_method": false, "net_moment_μB_per_formula_unit": 5.0, "covalent_groups_of_non_metals_per_formula_unit": {"C8N5": 2, "H2O": 4}, "dimensions_of_bonding": 0, "is_polar": false, "nearest_neighbours_Å": {"O–H": 0.97, "C–N": 1.15, "C–C": 1.4, "Mn–O": 2.13}, "neighbours": {"Mn": "4 O (2 at 2.13 and 2 at 2.23 Å) and 2 N at 2.16 Å [MnO₄N₂ octahedron, angles 85 to 95°]", "C1, C2, C4, C6 and C7": "1 N at 1.15 to 1.16 Å and 1 C at 1.40 to 1.43 Å (N–C–C 177 to 179°)", "C3, C5 and C8": "3 C at 1.40 to 1.43 Å", "O1 and O2": "2 H at 0.97 to 0.98 Å (106 to 107° apart) and 1 Mn at 2.13 to 2.23 Å", "N1, N2, N4 and N5": "1 C at 1.15 to 1.16 Å", "N3": "1 C at 1.16 Å and 1 Mn at 2.16 Å (C–N–Mn 169°)", "H1 and H3": "1 O at 0.97 to 0.98 Å, facing 1 N at 1.81 to 1.87 Å (O–H···N 172 to 174°)", "H2": "1 O at 0.97 Å, facing 1 N at 2.06 Å (O–H···N 143°)", "H4": "1 O at 0.98 Å, facing 1 O at 1.78 Å (O–H···O 169°)"}, "lowest_mixture_of_other_formulas": [{"formula": "NH4CH2O2N", "space_group": "Ibam", "share_of_atoms": 0.376, "formation_energy_eV_per_atom": -0.731, "structure_is_from": "the Materials Project"}, {"formula": "C", "share_of_atoms": 0.376}, {"formula": "N2", "space_group": "P4_2/mnm", "share_of_atoms": 0.188, "formation_energy_eV_per_atom": -0.047, "structure_is_from": "the Materials Project"}, {"formula": "Mn3O4", "space_group": "I4_1/amd", "share_of_atoms": 0.06, "formation_energy_eV_per_atom": -2.125}], "energy_above_that_mixture_meV_per_atom": 382}, "measured": ["Measured at 120 K: a = 5.406 Å, b = 10.548 Å, c = 17.551 Å and β = 91.52° (New Journal of Chemistry, 2006; COD 7052296). The relaxed volume is 4.9% smaller. In the measured cell, the relaxed fractional coordinates put every atom but H within 0.13 Å of its measured place, and every H within 0.26 Å. A measured place of H is often rough, above all where it was found with X-rays, which hardly see H and put it too near the atom that it is bonded to."], "notes_on_the_results": {"notes": ["DFT reaches this structure both by itself and after a learned potential has taken the relaxation's first steps. No distortion of lower symmetry was looked for, except any that an order of spins or orbitals brings, so the crystal may be unstable against one.", "The lowest orders that were compared lie within 1 meV per magnetic atom of each other, so in this method the crystal would order only below about 10 K, if at all, unless other pairs of spins couple more strongly.", "The strongest bonds, judged by their lengths, form separate MnC₁₆O₄N₁₀H₈ groups, and the shortest contact between those is O–H at 1.78 Å. Between atoms other than H it is O–O at 2.75 Å.", "The magnetic order is undecided, since the lowest states are too close to rank with confidence.", "The band gap is direct, at Γ. Both edges of the gap belong to the majority spin."]}, "run_times": {"relaxation_and_ground_state": ["The learned potential PET-OMat, first guess at the structure, which DFT may not use (78 atoms): 21 s on 4 vCPUs (Intel Xeon).", "r²SCAN+rVV10 single point, 10 runs (spin-polarised): from 15 s (78 atoms, 12 k-points, light settings) to 60 s (156 atoms, 6 k-points, light settings) on 16 vCPUs (Intel Xeon), summing to 5.8 min.", "r²SCAN+rVV10 relaxation, 5 runs (78 atoms, spin-polarised): from 29 s (12 k-points, 2 steps) to 69 s (8 k-points, 11 steps) on 16 vCPUs (Intel Xeon), summing to 4.1 min.", "r²SCAN+rVV10 single point with band energies, 2 runs (78 atoms, 42 k-points, spin-polarised): 46 s (bands at 26 k-points) and 2.0 min (bands at 47 k-points) on 16 vCPUs (Intel Xeon).", "Together these used 3.4 vCPU-hours."]}}